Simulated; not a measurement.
{"formula": "ZnBeTe2", "space_group": "Pna2_1", "property": "large polarons", "method": {"name": "r²SCAN+rVV10, by Fröhlich's model and Feynman's solution of it, from the band masses, the Born charges and the vibrations at Γ, with the response to a field in r²SCAN", "program": "dft", "known_error": "In our tests on six simple semiconductors and halides, the electrons' coupling lay within 20% of the value that follows from measurements in five (listed by Devreese, arXiv:cond-mat/0004497) and was half of it in CuCl (whose measured phonon we took from memory), and holes, edges of d or f bands and compounds of Pb, Bi or Po weren't tested."}, "notes": ["Spin–orbit coupling is left out. Where an edge is made of the levels of Te, other than s levels, it can change that carrier's mass severalfold, and the other values change with the mass.", "Masses are in electron masses, at the polar phonons' energy from each band edge, and α is the Fröhlich coupling. The model leaves out short-range forces, which can trap a carrier whatever its α.", "Here k is in the reciprocal vectors of the cell that is given.", "The remaining notes are on the crystal's structure and ground state.", "The gap in r²SCAN+rVV10 is typically 20 to 30% too narrow, by our tests.", "With spin–orbit coupling a gap in r²SCAN+rVV10 is usually too narrow, so it needn't be nearer the real one than the gap without."], "caution": "Some of these results are doubtful; see the notes after them.", "values": {"electron_frohlich_coupling": null, "electron_polaron_binding_meV": null, "electron_polaron_mass_m_e": null, "hole_frohlich_coupling": 0.448, "hole_polaron_binding_meV": 15, "hole_polaron_mass_m_e": 0.66, "mean_longitudinal_polar_phonon_meV": 32}, "structure": {"cell": {"a": 7.128, "b": 8.268, "c": 6.81}, "sites": [["Zn", "4a", 0.0863, 0.1241, 0], ["Be", "4a", 0.0787, 0.6257, 0.0017], ["Te", "4a", 0.071, 0.6132, 0.6414], ["Te", "4a", 0.0955, 0.1368, 0.6142]], "relaxed_in": "r²SCAN+rVV10", "starting_structure": "a calculated one from the Alexandria database"}, "ground_state": {"method": "r²SCAN+rVV10", "program": "dft", "energy_above_hull_meV_per_atom": 10, "magnetic_order": "none"}, "notes_on_the_results": {"notes": ["ε∞ is 7.30 and ε₀ is 9.19, and 1/ε∞ − 1/ε₀, as a mean over directions, is 0.0280. The longitudinal polar modes that screen most lie between 14 and 58 meV. One mean stands for them only roughly.", "Electrons, at Γ: the conductivity mass is 0.36, and α uses ⟨√m⟩² = 0.55. Summed over the polar modes, α is 0.44, and with a mean phonon of 32 meV the length √(ħ/2mω) is 14.6 Å. The polaron is bound by 14.4 meV, and its mass is 0.40. With the band's anisotropy, the coupling is taken to add to the polaron's mass as α = 0.66 would in a round band. By direction and band, the masses run from about 0.14 to 1.9 or more, so one mass stands for them only roughly. None of these numbers for the electrons counts as a value, since in r²SCAN+rVV10 another valley at a point near k = (0.47, 0, 0.01), or a flat stretch of the band, lies within 0.05 eV of their edge, and the model leaves that out.", "Holes, at Γ: the conductivity mass is 0.61, and α uses ⟨√m⟩² = 0.56, over 2 bands. Summed over the polar modes, α is 0.45, and with a mean phonon of 32 meV the length √(ħ/2mω) is 14.5 Å. The polaron is bound by 14.5 meV, and its mass is 0.66. By direction and band, the masses run from about 0.14 to 1.1 or more, so one mass stands for them only roughly."]}, "run_times": {"this_property": ["r²SCAN+rVV10 finite-difference Γ-point phonons with their ground state (16 atoms, 36 k-points): 1.8 min on 16 vCPUs (AMD EPYC).", "r²SCAN DFPT permittivity and Born charges with their ground state (16 atoms, 36 k-points, 100-point k-mesh for the density and further k-points of its own for the field's response): 2.2 min on 16 vCPUs (Intel Xeon).", "r²SCAN+rVV10 single point with band energies, 3 runs (16 atoms, 36 k-points): from 17 s (bands at 28 k-points) to 23 s (bands at 56 k-points) on 16 vCPUs (Intel Xeon), summing to 59 s.", "Together these used 80 vCPU-minutes."]}}